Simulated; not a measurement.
{"formula": "Sc2Ni3Si5", "space_group": "Cmc2_1", "property": "plasma frequency and Fermi velocity", "method": {"name": "r²SCAN", "program": "The DFT code and BoltzTraP2 26.3.1", "known_error": "In our tests on 28 metals, its plasma frequencies missed the measured ones by 13% in the median and were mostly too high, most of all in the magnets Fe and FeSn, at 1.7 and 2.6 times the measured."}, "notes": ["BoltzTraP2 interpolated the bands from 936 irreducible k-points. The sums over the Fermi surface are at 300 K, without spin–orbit coupling. The plasma frequency is Drude's, unscreened. All electrons are taken to have one mean free path λ, which isn't calculated. Correlations that make electrons heavier are left out."], "structure": {"cell": {"a": 3.862, "b": 22.461, "c": 6.307}, "sites": [["Sc", "4a", 0, 0.0227, 0], ["Sc", "4a", 0, 0.3263, 0.0092], ["Ni", "4a", 0, 0.1078, 0.263], ["Ni", "4a", 0, 0.2773, 0.4706], ["Ni", "4a", 0, 0.4467, 0.2237], ["Si", "4a", 0, 0.0957, 0.6289], ["Si", "4a", 0, 0.2051, 0.185], ["Si", "4a", 0, 0.2158, 0.7747], ["Si", "4a", 0, 0.3812, 0.5235], ["Si", "4a", 0, 0.4491, 0.8408]], "relaxed_in": "r²SCAN", "starting_structure": "a calculated one from the Alexandria database"}, "values": {"plasma_frequency_eV": 1.97, "rms_fermi_velocity_1e5_m_per_s": 2.68, "resistivity_times_mean_free_path_1e-16_ohm_m2": 39.9, "lowest_plasma_frequency_eV": 0.79, "highest_plasma_frequency_eV": 2.42, "resistivity_times_mean_free_path_along_best_axis_1e-16_ohm_m2": 23.7, "resistivity_times_mean_free_path_along_worst_axis_1e-16_ohm_m2": 207}, "ground_state": {"method": "r²SCAN", "program": "dft", "energy_above_hull_meV_per_atom": 67, "magnetic_order": "none"}, "notes_on_the_results": {"notes": ["The plasma frequency is 2.42 eV along c, 2.26 along a and 0.79 along b, with a root mean square of 1.97. On their own k-mesh, these sums have 0.28 states per eV and atom at the Fermi level.", "The resistivity times λ is 23.7 × 10⁻¹⁶ Ω m² along c, 35.5 along a and 207 along b, with a harmonic mean of 39.9.", "The remaining notes are on the crystal's structure and ground state.", "The crystal lies 67 meV per atom above another structure of this formula, one built by analogy with a form of Sc₂Co₃Si₅, in space group Ibam."]}, "run_times": {"this_property": ["r²SCAN single point with band energies, 8 runs (20 atoms, 160 k-points): from 20 s (bands at 68 k-points) to 2.1 min (bands at 320 k-points) on 16 vCPUs (Intel Xeon), summing to 11 min.", "BoltzTraP2, band interpolation and Boltzmann transport, 4 runs (20 atoms, 9 bands): from 3 s (68 irreducible k-points) to 6 s (936 irreducible k-points) on 4 vCPUs (AMD EPYC), summing to 15 s.", "Together these used 2.9 vCPU-hours."]}}